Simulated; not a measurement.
{"formula": "CaCuGeO4·H2O", "space_group": "P2_1/c", "property": "relaxed structure and formation energy", "method": {"name": "r²SCAN", "program": "dft", "known_error": "On oxides and halides in our tests, it missed measured formation enthalpies by 0.07 eV per atom and volumes by 1% on average. Its competing phases and elements may have used any of our builds. Put on one zero, their energies agreed within 0.13 meV per atom in nine of ten, but about one magnetic run in fifty ended in another state."}, "notes": ["A learned potential took the relaxation's first steps, and DFT finished it. No distortion of lower symmetry was looked for, except any that an order of spins or orbitals brings, so the crystal may be unstable against one.", "The hull is built from a list of measured and predicted phases of these elements, in the same method. Most of those were relaxed by a learned potential and then loosely by DFT, which in a few left the potential's cell as it was.", "In our tests the cohesive energies of 22 transition metals missed by 0.4 eV per atom on average, and a compound carries its elements' errors in proportion.", "The formation energy leaves out zero-point energy, which matters with so much hydrogen.", "A label such as Cu1 counts that element's sites, in the structure's order.", "Our list of phases has no other structure of this formula, so none was compared.", "Its gap is called direct or indirect in the zone of the magnetic cell, which is twice as large as the crystal's primitive cell and folds its bands.", "r²SCAN can choose the wrong magnetic order, or give one to a crystal that really has none."], "caution": "Some of these results are doubtful; see the notes after them.", "structure": {"cell": {"a": 5.138, "b": 16.113, "c": 5.491, "beta": 102.44}, "sites": [["Ca", "4e", 0.1508, 0.1773, 0.3428], ["Cu", "2a", 0, 0, 0], ["Cu", "2d", 0.5, 0, 0.5], ["Ge", "4e", 0.4853, 0.1116, 0.9667], ["O", "4e", 0.138, 0.7085, 0.8699], ["O", "4e", 0.1642, 0.6053, 0.4692], ["O", "4e", 0.3394, 0.0487, 0.1725], ["O", "4e", 0.3422, 0.0865, 0.6563], ["O", "4e", 0.4001, 0.2115, 0.0433], ["H", "4e", 0.1367, 0.6677, 0.7359], ["H", "4e", 0.3189, 0.736, 0.9041]], "relaxed_in": "r²SCAN", "before_relaxation": {"source": "a calculated one from the Materials Project", "space_group": "P2_1/c", "cell": {"a": 5.22, "b": 16.266, "c": 5.572, "beta": 102.61}, "sites": [["Ca", "4e", 0.1568, 0.1779, 0.338], ["Cu", "2a", 0, 0, 0], ["Cu", "2d", 0.5, 0, 0.5], ["Ge", "4e", 0.4895, 0.1113, 0.9645], ["O", "4e", 0.1329, 0.7084, 0.8797], ["O", "4e", 0.1607, 0.6057, 0.4694], ["O", "4e", 0.3397, 0.0487, 0.1699], ["O", "4e", 0.347, 0.0878, 0.6533], ["O", "4e", 0.4081, 0.2118, 0.0411], ["H", "4e", 0.137, 0.6668, 0.7505], ["H", "4e", 0.3122, 0.7368, 0.9158]]}}, "values": {"formation_energy_eV_per_atom": -1.745, "energy_above_hull_meV_per_atom": 0, "cohesive_energy_eV_per_atom": 4.62, "band_gap_eV": 1.78, "gap_is_direct": false, "least_direct_gap_eV": 1.82, "density_g_per_cm3": 3.86, "volume_Å3_per_atom": 11.1, "magnetic_order": "antiferromagnetic", "kind_of_order_is_decided_in_this_method": true, "net_moment_μB_per_formula_unit": 0.0, "dimensions_of_bonding": 3, "is_polar": false, "nearest_neighbours_Å": {"O–H": 0.99, "Ge–O": 1.74, "Cu–O": 1.91, "Ca–O": 2.31}, "neighbours": {"Ca": "7 O at 2.31 to 2.55 Å", "Cu1 and Cu2": "4 O at 1.91 to 1.97 Å [CuO₄ square]", "Ge": "4 O at 1.74 to 1.80 Å [GeO₄ tetrahedron, angles 102 to 113°]", "O1": "2 H at 0.99 and 1.01 Å (107° apart) and 2 Ca at 2.44 and 2.49 Å (Ca–O–Ca 94°)", "O2 and O4": "1 Ge at 1.75 to 1.76 Å, 1 Cu at 1.91 to 1.92 Å (Ge–O–Cu 118 to 119°) and 1 Ca at 2.31 to 2.39 Å", "O3": "1 Ge at 1.80 Å, 2 Cu at 1.96 and 1.97 Å and 1 Ca at 2.55 Å", "O5": "1 H at 1.64 Å (bonded to another atom), 1 Ge at 1.74 Å and 2 Ca at 2.34 and 2.36 Å", "H1": "1 O at 0.99 Å, facing 1 O at 1.81 Å (O–H···O 171°)", "H2": "1 O at 1.01 Å, facing 1 O at 1.64 Å (O–H···O 175°)"}, "shortest_distances_of_other_pairs_Å": {"Cu–Ge": 3.11, "Ca–Ge": 3.14, "Cu–Cu": 3.33, "Ca–Cu": 3.39, "Ca–Ca": 3.61, "Ge–Ge": 3.61}, "lowest_mixture_of_other_formulas": [{"formula": "CaGeO2(OH)2", "space_group": "Cc", "share_of_atoms": 0.8, "formation_energy_eV_per_atom": -1.98, "structure_is_by_analogy": true}, {"formula": "CuO", "space_group": "C2/c", "share_of_atoms": 0.2, "formation_energy_eV_per_atom": -0.771, "structure_is_from": "the Materials Project"}], "energy_above_that_mixture_meV_per_atom": -7}, "notes_on_the_results": {"notes": ["Through its 7 O, Ca shares edges with 2 Ca, 2 Cu and 1 Ge, and corners with 3 Ge. Through its 4 O, each Cu shares edges with 2 Ca, and corners with 2 Cu (Cu–O–Cu 116°) and 4 Ge. Through its 4 O, Ge shares an edge with 1 Ca, and corners with 3 Ca and 4 Cu.", "The formation energy is relative to fcc Ca, fcc Cu, diamond Ge, O₂ molecules and H₂ molecules.", "The relaxed crystal is itself among the listed phases, one from the Materials Project, and the Materials Project or the COD lists a sample in its space group.", "Without a U, the gap in r²SCAN of a compound with moments on an open d shell can be several times too narrow."]}, "run_times": {"relaxation_and_ground_state": ["The learned potential PET-MAD, first guess at the structure, which DFT may not use (40 atoms): 18 s on 4 vCPUs (Intel Xeon).", "r²SCAN single point, 27 runs (spin-polarised): from 11 s (40 atoms, 24 k-points, light settings) to 68 s (80 atoms, 48 k-points) on 16 vCPUs, summing to 11 min.", "r²SCAN single point (40 atoms, 24 k-points, light settings): 22 s on 4 vCPUs (AMD EPYC).", "r²SCAN relaxation, 4 runs (spin-polarised): from 25 s (40 atoms, 24 k-points, 6 steps) to 46 s (80 atoms, 12 k-points, 5 steps) on 16 vCPUs (AMD EPYC), summing to 2.0 min.", "r²SCAN single point with band energies, 3 runs (80 atoms, 48 k-points, spin-polarised): from 1.9 min (bands at 15 k-points) to 3.7 min (bands at 49 k-points) on 16 vCPUs (AMD EPYC), summing to 8.3 min.", "Together these used 5.9 vCPU-hours."]}}